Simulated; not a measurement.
{"material": "amorphous SiO₂/largely crystalline HfO₂ with an oxide layer of 75% Ce and 25% Dy", "family": "dipole layers between amorphous silica and largely crystalline hafnia", "design": {"dopant": "Ce", "codopant": "Dy", "share": 25}, "added_cations_1e14_per_cm2": {"Ce": 5.44, "Dy": 1.81}, "method": "Learned potentials made this structure. NEP89 quenched the two films, and PET-MAD relaxed them, and then, with every mass set to 25 u, melted the middle of the stack at 5000 K, held it at 3200 K for 4.5 ps, cooled it to 1400 K in 9 ps and then to 100 K, and relaxed it. r²SCAN in our DFT code at 500 eV (PAW, Γ point, dipole correction) then relaxed it for up to 12 steps, towards 0.12 eV/Å. Atoms tagged 0 stayed where the potentials put them, and those tagged 2 moved as one body. The undoped stacks' and crystalline oxides' values were calculated beforehand in our DFT code, with the same PAW files. A threshold shift is the vacuum step of a blank, which is the same stack with a layer of HfO₂, less this stack's. The learned potential is poor for open 4f shells, so it melted Y in place of Dy, and only the DFT relaxation tells the two apart. There Dy is trivalent, with its 4f electrons held in the core, so their levels are left out of the gap.", "check_against_measurements": "This method missed its check: for six elements, differences between mean shifts were 0.32 V off, where 0.25 was allowed and predicting no change gives 0.44. That supports a large change's direction, and not its size. The other quantities are unchecked. No measured shift was compared for Ce. Measured with Dy alone, in other stacks: about −0.25 V from a 1 nm cap, of which an unknown share reached the interface (Van Elshocht et al., Journal of Vacuum Science and Technology B 27, 209, 2009).", "limits": "There is no silicon channel, gate metal or fixed charge, and the layer was put at the interface by hand. The potentials have no explicit long-range electrostatics. PET-MAD's energies favour large dipoles more than r²SCAN's do, so it probably exaggerates differences between layers. The slab's free faces can set its gap. The melt's height is fixed by an assumed volume for each oxide, which the added thickness mostly repeats.", "note": "This is one small glass. Its step scatters from glass to glass by 0.6 to 1.2 V, depending on the layer, so only the mean of many is a prediction. A state's shares are as our DFT code divides it among the atoms, and another division would give other shares.", "caution": "Some of these results are doubtful; see the notes after them.", "zero_of_the_shifts": "The blank only adds HfO₂ to HfO₂, which should shift nothing, yet its vacuum step lies 0.26 ± 0.05 V from that of the stack with no layer, for an unknown cause. So the zero of these shifts is unsure by about that much, and those from the blank were mostly more negative than the measured ones.", "threshold_shift_of_all_cells_V": {"mean": -0.391, "standard_error": 0.057, "cells": 126, "mean_from_the_stack_with_no_layer": -0.13}, "r2SCAN": {"vacuum_step_hafnia_less_silica_eV": -1.835, "slab_gap_eV": 1.842, "highest_filled_state_shares": {"Si": 0.05, "O": 0.95, "Hf": 0.0, "Ce": 0.0, "Dy": 0.0}, "lowest_empty_state_shares": {"Si": 0.0, "O": 0.04, "Hf": 0.0, "Ce": 0.96, "Dy": 0.0}, "threshold_shift_V": -0.097, "largest_force_left_eV_per_angstrom": 0.08, "dopants": {"Ce": {"effective_coordination_number": 5.73, "oxygen_bond_angstrom": 2.273, "share_of_its_oxygens_on_Si": 0.42, "share_of_its_oxygens_on_Hf": 0.7}, "Dy": {"effective_coordination_number": 4.73, "oxygen_bond_angstrom": 2.268, "share_of_its_oxygens_on_Si": 0.3, "share_of_its_oxygens_on_Hf": 0.7}}, "Si_O_Si_bridges": 37, "oxygens_on_one_Si": 22, "O_O_bonds": 0}, "structure_from_the_learned_potentials": {"cell_angstrom": [10.5, 10.5, 30.0], "elements": "Si O O O O Si Si O O O Si O Si O O Si Si O Si Si O O O O O O O Si O O Si O O O O O O O Si O Si Si O O Si O Si O O O O Si O O O O Si O O O Si O O Si O O Si O O Si Si Si O Hf Hf O O O O O O O O Hf O Hf O O O O O Hf O Hf O Hf O O O O O Hf Hf O O Hf Hf O O O O O Hf Hf O O O O Hf Hf O O O O Hf Hf O O O O Hf Hf O O Hf Hf O Hf Hf O O O Hf O O Ce O O O O O O Dy Ce O O Ce O Ce O Ce O O Ce O Dy O", "tags": "00000101101101110010101010110010110000110110010101101101111000011010010022122212111111222121212112212111221211122211112212211211122222211221221111111111111111111111111", "positions_angstrom": [[2.89, 8.423, 6.041], [7.888, 6.806, 6.389], [8.286, 2.009, 7.368], [9.665, 8.575, 5.893], [4.387, 8.602, 5.466], [5.977, 3.813, 13.987], [6.776, 9.222, 8.922], [4.303, 3.864, 9.682], [6.464, 8.91, 14.35], [8.072, 8.752, 8.059], [3.58, 10.216, 20.671], [0.32, 8.986, 15.432], [1.938, 3.24, 7.108], [2.151, 8.39, 17.364], [6.949, 8.928, 18.744], [8.237, 6.711, 9.725], [1.843, 8.073, 8.582], [3.144, 2.26, 6.628], [6.795, 9.136, 17.101], [1.388, 6.0, 6.583], [5.872, 2.127, 10.798], [4.971, 0.527, 5.876], [10.288, 10.079, 10.802], [1.742, 9.541, 5.684], [5.365, 6.344, 12.508], [8.966, 5.626, 8.577], [6.852, 7.672, 9.632], [6.932, 5.826, 12.307], [0.643, 9.047, 8.041], [0.4, 2.81, 6.804], [9.964, 1.111, 10.454], [2.182, 4.626, 6.345], [0.0, 8.159, 12.53], [7.75, 6.717, 13.414], [7.006, 9.18, 5.631], [5.868, 2.868, 6.32], [1.496, 6.551, 8.114], [10.315, 5.756, 6.285], [0.122, 8.492, 10.951], [2.618, 2.864, 11.361], [8.16, 8.385, 6.464], [6.954, 0.98, 11.122], [6.701, 0.505, 12.598], [10.125, 0.452, 6.413], [8.85, 5.644, 6.954], [1.478, 1.681, 13.749], [0.329, 9.528, 6.503], [1.613, 8.215, 10.203], [4.987, 1.571, 8.38], [6.692, 10.287, 10.055], [7.738, 5.74, 10.916], [9.874, 1.693, 7.385], [8.424, 1.493, 10.726], [6.814, 4.234, 12.68], [2.157, 7.042, 5.606], [7.92, 8.109, 16.52], [1.367, 2.656, 12.463], [2.464, 5.347, 10.674], [6.213, 5.015, 15.118], [5.635, 9.435, 7.796], [4.702, 1.822, 6.787], [6.578, 3.609, 8.682], [3.113, 8.473, 7.658], [1.563, 7.979, 15.854], [6.739, 2.533, 14.661], [1.97, 3.516, 8.693], [2.741, 3.886, 10.059], [10.328, 1.296, 8.87], [8.047, 4.34, 6.49], [5.427, 2.769, 9.414], [7.188, 3.207, 7.212], [5.518, 9.542, 6.182], [3.553, 2.069, 22.707], [0.052, 0.598, 24.1], [1.856, 7.544, 19.263], [7.048, 2.068, 22.711], [5.297, 4.556, 24.476], [5.303, 6.997, 24.527], [0.496, 5.999, 18.554], [5.304, 9.805, 24.473], [8.851, 3.458, 20.918], [5.654, 8.57, 20.945], [6.785, 6.25, 18.752], [0.322, 4.73, 16.863], [1.002, 6.438, 15.835], [0.156, 4.806, 20.387], [0.049, 4.596, 22.52], [0.047, 7.32, 22.714], [0.057, 9.848, 22.515], [8.754, 0.005, 14.452], [1.805, 9.803, 24.471], [3.529, 9.928, 16.62], [3.55, 4.597, 22.521], [3.525, 4.853, 20.413], [0.05, 2.071, 22.713], [7.032, 4.889, 20.386], [8.731, 8.747, 20.796], [3.55, 7.318, 22.717], [8.798, 4.556, 24.475], [5.231, 8.534, 16.998], [7.054, 7.316, 22.708], [5.229, 7.481, 19.321], [6.62, 0.458, 14.584], [6.969, 0.125, 16.59], [1.804, 1.744, 24.523], [3.553, 0.598, 24.098], [5.339, 2.229, 18.95], [8.796, 7.0, 24.534], [4.388, 3.529, 13.837], [7.325, 3.562, 18.824], [8.873, 5.905, 20.314], [3.556, 9.842, 22.516], [7.051, 5.85, 24.104], [8.799, 3.186, 23.002], [5.45, 3.405, 20.764], [0.013, 8.58, 18.878], [10.423, 3.528, 18.762], [3.576, 6.11, 14.542], [7.049, 0.6, 24.102], [8.8, 8.436, 22.999], [8.886, 5.47, 16.978], [1.798, 4.552, 24.475], [8.804, 9.809, 24.467], [5.273, 5.956, 20.724], [8.856, 2.125, 19.424], [1.8, 8.434, 22.999], [5.47, 2.979, 17.043], [8.837, 0.73, 20.858], [3.568, 6.38, 18.905], [5.298, 1.749, 24.53], [5.299, 3.188, 23.002], [5.303, 8.434, 23.0], [1.794, 6.995, 24.529], [7.051, 9.846, 22.518], [0.046, 5.848, 24.105], [7.069, 10.086, 20.483], [1.813, 5.979, 20.696], [1.801, 3.186, 23.0], [3.547, 5.848, 24.107], [3.591, 8.954, 19.586], [8.798, 1.749, 24.529], [7.051, 4.594, 22.52], [10.464, 9.93, 20.404], [3.599, 3.423, 19.008], [9.503, 7.614, 10.174], [5.326, 7.236, 14.692], [1.282, 4.159, 13.098], [4.966, 0.571, 20.507], [2.926, 8.574, 15.105], [0.219, 2.129, 11.448], [4.581, 0.504, 15.247], [10.427, 0.891, 18.874], [3.644, 2.49, 15.722], [7.485, 3.855, 16.58], [1.918, 3.479, 16.79], [1.507, 8.604, 20.946], [8.843, 7.209, 18.523], [3.955, 0.985, 18.026], [1.87, 2.071, 18.682], [1.736, 3.428, 20.819], [3.054, 5.315, 12.726], [9.612, 3.024, 16.154], [2.188, 0.534, 20.403], [9.01, 8.386, 14.19], [7.087, 1.115, 19.111], [0.124, 0.998, 15.296], [1.98, 0.756, 16.476]]}, "structure_after_r2SCAN": {"cell_angstrom": [10.5, 10.5, 30.0], "elements": "Si O O O O Si Si O O O Si O Si O O Si Si O Si Si O O O O O O O Si O O Si O O O O O O O Si O Si Si O O Si O Si O O O O Si O O O O Si O O O Si O O Si O O Si O O Si Si Si O Hf Hf O O O O O O O O Hf O Hf O O O O O Hf O Hf O Hf O O O O O Hf Hf O O Hf Hf O O O O O Hf Hf O O O O Hf Hf O O O O Hf Hf O O O O Hf Hf O O Hf Hf O Hf Hf O O O Hf O O Ce O O O O O O Dy Ce O O Ce O Ce O Ce O O Ce O Dy O", "tags": "00000101101101110010101010110010110000110110010101101101111000011010010022122212111111222121212112212111221211122211112212211211122222211221221111111111111111111111111", "positions_angstrom": [[2.89, 8.423, 6.041], [7.888, 6.806, 6.389], [8.286, 2.009, 7.368], [9.665, 8.575, 5.893], [4.387, 8.602, 5.466], [6.614, 3.42, 14.01], [6.776, 9.222, 8.922], [4.328, 3.836, 9.745], [7.037, 8.536, 14.327], [8.072, 8.752, 8.059], [4.333, 9.748, 20.611], [0.999, 8.597, 15.361], [1.938, 3.24, 7.108], [2.852, 7.986, 17.283], [7.674, 8.482, 18.677], [8.286, 6.719, 9.711], [1.843, 8.073, 8.582], [3.144, 2.26, 6.628], [7.454, 8.717, 17.047], [1.388, 6.0, 6.583], [5.922, 2.105, 10.822], [4.971, 0.527, 5.876], [10.349, 10.076, 10.834], [1.742, 9.541, 5.684], [5.767, 5.966, 12.577], [8.966, 5.626, 8.577], [6.892, 7.67, 9.667], [7.34, 5.507, 12.328], [0.643, 9.047, 8.041], [0.4, 2.81, 6.804], [10.014, 1.107, 10.458], [2.182, 4.626, 6.345], [0.191, 8.057, 12.471], [8.209, 6.329, 13.427], [7.006, 9.18, 5.631], [5.868, 2.868, 6.32], [1.496, 6.551, 8.114], [10.315, 5.756, 6.285], [0.198, 8.491, 10.911], [2.759, 2.497, 11.208], [8.16, 8.385, 6.464], [7.025, 0.958, 11.121], [6.897, 0.409, 12.598], [10.125, 0.452, 6.413], [8.85, 5.644, 6.954], [1.684, 1.013, 13.42], [0.329, 9.528, 6.503], [1.674, 8.225, 10.187], [4.987, 1.571, 8.38], [6.716, 10.299, 10.039], [7.904, 5.647, 10.855], [9.874, 1.693, 7.385], [8.478, 1.496, 10.723], [7.327, 3.901, 12.648], [2.157, 7.042, 5.606], [8.619, 7.734, 16.469], [1.608, 2.248, 12.399], [2.464, 5.047, 10.958], [6.782, 4.632, 15.129], [5.635, 9.435, 7.796], [4.702, 1.822, 6.787], [6.578, 3.609, 8.682], [3.113, 8.473, 7.658], [2.229, 7.582, 15.782], [7.458, 2.186, 14.673], [1.97, 3.516, 8.693], [2.748, 3.729, 10.08], [10.328, 1.296, 8.87], [8.047, 4.34, 6.49], [5.455, 2.742, 9.429], [7.188, 3.207, 7.212], [5.518, 9.542, 6.182], [4.334, 1.59, 22.629], [0.833, 0.119, 24.022], [2.619, 7.086, 19.181], [7.829, 1.589, 22.634], [6.078, 4.077, 24.399], [6.084, 6.518, 24.45], [1.238, 5.569, 18.499], [6.085, 9.326, 24.395], [9.625, 2.997, 20.848], [6.414, 8.112, 20.874], [7.554, 5.799, 18.695], [1.037, 4.308, 16.813], [1.663, 6.05, 15.794], [0.915, 4.364, 20.326], [0.83, 4.117, 22.442], [0.828, 6.84, 22.637], [0.838, 9.368, 22.438], [9.277, -0.376, 14.438], [2.586, 9.323, 24.393], [4.189, 9.565, 16.62], [4.331, 4.118, 22.444], [4.294, 4.407, 20.339], [0.831, 1.592, 22.636], [7.81, 4.437, 20.322], [9.5, 8.279, 20.697], [4.332, 6.838, 22.639], [9.579, 4.077, 24.398], [5.907, 8.076, 16.961], [7.836, 6.836, 22.631], [5.987, 7.027, 19.254], [7.204, 0.076, 14.532], [7.55, -0.28, 16.572], [2.586, 1.265, 24.446], [4.334, 0.119, 24.02], [6.108, 1.757, 18.937], [9.577, 6.521, 24.457], [5.041, 3.036, 13.878], [8.108, 3.118, 18.763], [9.64, 5.456, 20.257], [4.338, 9.363, 22.439], [7.832, 5.37, 24.026], [9.58, 2.707, 22.924], [6.232, 2.94, 20.702], [0.777, 8.157, 18.805], [11.164, 3.104, 18.698], [4.089, 5.581, 14.557], [7.83, 0.121, 24.025], [9.581, 7.956, 22.922], [9.619, 5.114, 16.883], [2.579, 4.073, 24.398], [9.585, 9.33, 24.39], [6.036, 5.494, 20.65], [9.621, 1.673, 19.356], [2.581, 7.954, 22.922], [6.23, 2.543, 17.054], [9.623, 0.269, 20.788], [4.33, 5.929, 18.816], [6.079, 1.27, 24.452], [6.08, 2.709, 22.924], [6.084, 7.955, 22.923], [2.575, 6.515, 24.452], [7.832, 9.366, 22.441], [0.827, 5.369, 24.027], [7.848, 9.623, 20.42], [2.585, 5.523, 20.625], [2.582, 2.707, 22.922], [4.328, 5.368, 24.029], [4.353, 8.508, 19.497], [9.579, 1.269, 24.451], [7.833, 4.114, 22.443], [11.256, 9.491, 20.332], [4.374, 2.974, 18.946], [9.539, 7.642, 10.17], [5.735, 6.862, 14.672], [1.85, 3.577, 13.336], [5.716, 0.113, 20.441], [3.639, 8.116, 15.037], [0.299, 2.127, 11.442], [5.214, 0.126, 15.246], [11.204, 0.457, 18.814], [4.427, 2.133, 15.849], [8.22, 3.5, 16.534], [2.648, 3.107, 16.788], [2.291, 8.134, 20.867], [9.587, 6.803, 18.487], [4.665, 0.562, 17.984], [2.599, 1.664, 18.654], [2.494, 2.964, 20.727], [3.616, 4.68, 12.76], [10.28, 2.6, 16.161], [2.939, 0.067, 20.35], [9.483, 7.977, 14.229], [7.857, 0.663, 19.069], [0.746, 0.497, 15.228], [2.681, 0.388, 16.398]]}, "notes_on_the_results": {"known_limit": "Where our DFT code holds a lanthanide's 4f shell in the core, it uses pslibrary's PAW files with an added f projector. That projector was set by agreement with VASP, so a repeat in VASP isn't wholly independent. "}, "run_times": ["melt and quench of 2 cells with the learned potential PET-MAD, 64 runs (167 atoms): 2,269 to 6,037 s each on 4 vCPUs (AMD EPYC, Intel Xeon).", "r²SCAN relaxation in our DFT code, 127 runs (167 atoms): 453 to 4,989 s each on 16 vCPUs (AMD EPYC, Intel Xeon).", "HSE06 single point in our DFT code, 4 runs (167 atoms): 740 to 1,771 s each on 16 vCPUs (Intel Xeon).", "r²SCAN relaxation in our DFT code, with no result as it passed its time limit: 21,604 s on 16 vCPUs (Intel Xeon)."]}